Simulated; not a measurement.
{"series": "Ir(CH2CHCHCH2)(Cp)* → Ir(Cp)* + CH2CHCHCH2* (Cp is cyclopentadienyl, C5H5) on Ir(211)", "what_changes": "the layer that covers the face", "about": "These values are gathered from the members' own records, and the series may have further members that aren't given here. A pair of members is compared in the methods that have both. The methods disagree on it if two put it in opposite orders, each by more than any stated margin, and it's otherwise too close to tell if one is within that margin. Signs are counted likewise. A percentage is null where the mean size is within the margin. Agreement between methods doesn't show that they're right.", "quantities": [{"quantity": "the top above the free molecule, in eV", "methods_and_checks": ["Plane-wave PAW DFT. rev-vdW-DF2 made the structures and vibrations, from starts that learned potentials proposed, and r²SCAN+rVV10, optB88-vdW and RPBE are single points on those structures. optB88-vdW is close kin to rev-vdW-DF2, so their agreement shows little. RPBE has no dispersion, so it binds large fragments too weakly, to the slab and to each other. A star marks what is adsorbed. Energies are electronic, with no zero-point energy unless they say so. PET-MAD ran with D3 dispersion. A covered cell keeps its whole layer, and no barrier to getting through that is counted. Against 15 barriers of small molecules on Ru, Rh, Ir and NiAl, derived from measurements (three are those of functionals that match molecular beams, one of them RPBE), the mean absolute error was 0.41 eV (46% of the mean size) in rev-vdW-DF2, 0.50 (55%) in r²SCAN+rVV10, 0.35 (39%) in optB88-vdW and 0.16 (18%) in RPBE. On average rev-vdW-DF2 put the 7 from the gas 0.56 eV (77%) too low, the 5 splittings on the surface 0.29 eV (31%) too low and the 3 recombinations 0.28 eV (22%) too high. In rev-vdW-DF2, 29 differences between them of over 0.2 eV (0.87 on average) were 58% off, and 86% had the right sign. So rev-vdW-DF2 missed our pass mark (0.2 eV and 25%, with differences under 50% off and 85% right in sign). RPBE met it. Trends between faces are barely tested. No measured case had a halogen, a precursor or a large ligand, or was on Mo or a silicide. That check is of clean faces. Among spectators only two values were checked, water's binding among O on Ru and CO's barrier to burning among O on Rh (with 0.44 of a layer, against the measured 0.5), and the mean absolute error was 0.18 eV (20% of the mean size) in rev-vdW-DF2, 0.33 (37%) in r²SCAN+rVV10, 0.18 (21%) in optB88-vdW and 0.27 (30%) in RPBE. These are too few for a pass."], "members": [{"member": "none", "rev-vdW-DF2": -4.3, "r²SCAN+rVV10": -4.94, "optB88-vdW": -4.12, "RPBE": -1.7}, {"member": "(Cp)*, 3 in the cell, or 1.6 a nm² (Cp is cyclopentadienyl, C5H5)", "note": "Its own record lists doubts.", "rev-vdW-DF2": -3.05, "r²SCAN+rVV10": -3.55, "optB88-vdW": -3.1, "RPBE": -0.56}, {"member": "H*, 10 in the cell, or 5.5 a nm²", "rev-vdW-DF2": -3.15, "r²SCAN+rVV10": -3.75, "optB88-vdW": -3.11, "RPBE": -1.02}, {"member": "CO*, 14 in the cell, or 7.7 a nm²", "note": "Its own record lists doubts.", "rev-vdW-DF2": -2.57, "r²SCAN+rVV10": -3.19, "optB88-vdW": -2.66, "RPBE": 1.01}, {"member": "NH*, 14 in the cell, or 7.7 a nm²", "note": "Its own record lists doubts.", "rev-vdW-DF2": -1.65, "r²SCAN+rVV10": -2.22, "optB88-vdW": -1.69, "RPBE": 1.04}, {"member": "O*, 14 in the cell, or 7.7 a nm²", "rev-vdW-DF2": -1.56, "r²SCAN+rVV10": -2.3, "optB88-vdW": -1.61, "RPBE": 1.47}], "agreement": {"margin": 0.05, "all methods but RPBE": {"on_each_member's_sign": {"agree": 6, "disagree": 0}, "on_each_pair's_order": {"agree": 13, "disagree": 1, "too_close_to_tell": 1}}, "all methods": {"on_each_member's_sign": {"agree": 3, "disagree": 3}, "on_each_pair's_order": {"agree": 12, "disagree": 1, "too_close_to_tell": 2}}, "r²SCAN+rVV10 against rev-vdW-DF2": {"on_each_member's_sign": {"agree": 6, "disagree": 0}, "on_each_pair's_order": {"agree": 14, "disagree": 1}, "mean_difference": -0.612, "mean_absolute_difference_as_percent_of_the_mean_size": 22.5, "mean_absolute_difference_in_changes_between_members_as_percent_of_their_mean_size": 7.7}, "optB88-vdW against rev-vdW-DF2": {"on_each_member's_sign": {"agree": 6, "disagree": 0}, "on_each_pair's_order": {"agree": 14, "disagree": 0, "too_close_to_tell": 1}, "mean_difference": -0.00167, "mean_absolute_difference_as_percent_of_the_mean_size": 2.8, "mean_absolute_difference_in_changes_between_members_as_percent_of_their_mean_size": 8.7}, "RPBE against rev-vdW-DF2": {"on_each_member's_sign": {"agree": 3, "disagree": 3}, "on_each_pair's_order": {"agree": 14, "disagree": 0, "too_close_to_tell": 1}, "mean_difference": 2.75, "mean_absolute_difference_as_percent_of_the_mean_size": 101.5, "mean_absolute_difference_in_changes_between_members_as_percent_of_their_mean_size": 48.0}}}]}